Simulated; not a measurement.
{"formula": "BiMg2O2(PO4)", "space_group": "Cmcm", "property": "Seebeck coefficient against doping and temperature", "of": {"carriers": "holes"}, "method": {"name": "Boltzmann equation at a constant relaxation time, on HSE06's bands with spin–orbit coupling, as our own script fitted them to its levels and r²SCAN's", "program": "The DFT code and BoltzTraP2 26.3.1"}, "notes": ["BoltzTraP2 interpolated the bands from 272 k-points that symmetry leaves distinct, and misses further points near the edges by about 2 meV.", "Each mass is that of one parabolic band with as many holes and the same conductivity or Seebeck coefficient.", "While one sign of carrier conducts, the coefficient depends on how the relaxation time changes with energy, and not on its length. The second set of values has scattering in proportion to the density of states, which in doped crystals missed measurements by more, nearly always falling short, and sometimes had the wrong sign.", "Doping only moves the Fermi level in the static crystal's bands, which is crude at 10²¹ per cm³. Phonon drag and polarons are left out, and whether the crystal can be so doped or so heated isn't calculated.", "The remaining notes are on the crystal's structure and ground state.", "With spin–orbit coupling a gap in r²SCAN is usually too narrow, so it needn't be nearer the real one than the gap without."], "caution": "Some of these results are doubtful; see the notes after them.", "values": {"net_doping_per_cm3": [1e+18, 1e+19, 1e+20, 1e+21], "seebeck_coefficient_microvolt_per_K": {"300 K": [712, 514, 315, 114], "600 K": [765, 567, 368, 170], "900 K": [797, 599, 401, 202]}, "seebeck_coefficient_with_scattering_by_density_of_states_microvolt_per_K": {"300 K": [713, 515, 317, 118], "600 K": [758, 559, 360, 156], "900 K": [778, 580, 381, 178]}, "seebeck_coefficient_by_axis_microvolt_per_K": {"a": {"300 K": [714, 515, 316, 110], "600 K": [755, 556, 357, 154], "900 K": [777, 579, 380, 178]}, "b": {"300 K": [639, 440, 241, 47], "600 K": [706, 508, 311, 129], "900 K": [776, 578, 382, 204]}, "c": {"300 K": [734, 535, 336, 139], "600 K": [807, 608, 410, 214], "900 K": [845, 647, 449, 249]}}, "conductivity_over_relaxation_time_1e18_per_ohm_m_s": {"300 K": [0.012, 0.12, 1.2, 12], "600 K": [0.012, 0.12, 1.2, 12], "900 K": [0.012, 0.12, 1.2, 11]}, "conductivity_over_relaxation_time_by_axis_1e18_per_ohm_m_s": {"a": {"300 K": [0.027, 0.27, 2.7, 28], "600 K": [0.026, 0.26, 2.6, 26], "900 K": [0.023, 0.23, 2.3, 22]}, "b": {"300 K": [0.0024, 0.024, 0.22, 1.2], "600 K": [0.0014, 0.014, 0.13, 0.98], "900 K": [0.0011, 0.011, 0.1, 0.92]}, "c": {"300 K": [0.0068, 0.068, 0.69, 8.0], "600 K": [0.0088, 0.088, 0.89, 9.9], "900 K": [0.01, 0.1, 1.0, 11]}}, "fermi_level_below_the_valence_band_top_eV": {"300 K": [-0.16, -0.1, -0.04, 0.05], "600 K": [-0.35, -0.23, -0.11, 0.03], "900 K": [-0.57, -0.39, -0.21, 0.0]}, "conductivity_mass_in_electron_masses": {"300 K": [2.3, 2.3, 2.3, 2.3], "600 K": [2.3, 2.3, 2.3, 2.3], "900 K": [2.4, 2.4, 2.4, 2.5]}, "seebeck_mass_in_electron_masses": {"300 K": [5.5, 5.4, 5.3, 4.2], "600 K": [4.1, 4.1, 4.1, 3.7], "900 K": [3.5, 3.5, 3.5, 3.3]}, "highest_power_factor_over_relaxation_time_1e10_W_per_m_K2_s": {"300 K": 19, "600 K": 35, "900 K": 46}, "doping_at_that_power_factor_per_cm3": {"300 K": 5e+20, "600 K": 1e+21, "900 K": 1e+21}, "seebeck_coefficient_at_that_power_factor_microvolt_per_K": {"300 K": 174, "600 K": 173, "900 K": 202}, "gap_of_these_bands_eV": 4.63}, "structure": {"cell": {"a": 7.802, "b": 11.939, "c": 5.285}, "sites": [["Bi", "4c", 0, 0.0969, 0.25], ["Mg", "8g", 0.1954, 0.4037, 0.25], ["P", "4c", 0, 0.698, 0.25], ["O", "8e", 0.1712, 0, 0], ["O", "8f", 0, 0.3764, 0.5079], ["O", "8g", 0.1622, 0.7691, 0.25]], "relaxed_in": "r²SCAN", "starting_structure": "a calculated one from the Materials Project"}, "ground_state": {"method": "r²SCAN", "program": "dft", "energy_above_hull_meV_per_atom": 0, "magnetic_order": "none"}, "notes_on_the_results": {"notes": ["The bands are r²SCAN's, corrected by a fit to HSE06's own levels at 66 k-points. Near the edges the fit misses a point that is left out of it by about 24 meV, on average.", "The bands have a gap of 4.63 eV, against a gap of 3.85 eV in r²SCAN with spin–orbit coupling.", "Within 0.3 eV of their top, the valence bands have maxima at a point near k = (0.5, 0, 0.07) (2 valleys). Here k is in the reciprocal axes of the conventional cell. Near the valence band's top the fit misses one of HSE06's own levels by 91 meV, so a valley there may be only the fit's, and the holes' masses and coefficients may be well off. Valleys with a barrier of under 15 meV between them count as one.", "The values without an axis are for grains of all orientations side by side. It can conduct under 5% as well along b as it does at best, so the coefficient there is of little use.", "The highest power factor is sought among the dopings of 10¹⁷ to 10²¹ per cm³ that give the coefficient the carriers' own sign, and leave the Fermi level within 0.5 eV of the gap. At 900 K it is still rising at one of those limits.", "The remaining notes are on the crystal's structure and ground state.", "Without spin–orbit coupling, a wide gap in r²SCAN of an oxide of Bi is typically within about 10% of the measured edge of absorption."], "on_the_method": {"known_error": "In our only tests with gaps over 1 eV in r²SCAN, on three oxides and TiCoSb, whose gaps reach 2.2 eV, it fell short of all 14 measured coefficients, typically by a third."}}, "run_times": {"this_property": ["r²SCAN+SOC single point with band energies, 6 runs (20 atoms, 48 k-points): from 16 s (bands at 12 k-points) to 34 s (bands at 67 k-points) on 16 vCPUs (AMD EPYC), summing to 2.8 min.", "Gaussian-process model of a hybrid's correction to the bands, 5 runs: 2 to 4 s each on 4 vCPUs (AMD EPYC), summing to 13 s.", "HSE06+SOC single point with band energies, 9 runs (20 atoms, 36 k-points, bands at 6 k-points, light settings): 96 s to 3.0 min each on 32 vCPUs (AMD EPYC), summing to 16 min.", "BoltzTraP2, band interpolation and Boltzmann transport (20 atoms, 12 bands, 272 irreducible k-points): 7 s on 4 vCPUs (AMD EPYC).", "BoltzTraP2, band interpolation and search for valleys (20 atoms, 12 bands, 272 irreducible k-points): 4 s on 4 vCPUs (AMD EPYC).", "Together these used 9.5 vCPU-hours."]}}